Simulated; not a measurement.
{"material": "amorphous Co₇₀B₁₈Fe₁₂", "nominal_atomic_percent": {"B": 18.0, "Co": 70.0, "Fe": 12.0}, "how_its_cells_were_made": "The learned potential PET-OMat-S 1.0 cooled 4 melts of about 100 atoms (starting temperature 2600 to 2800 K) at 73 to 78 K/ps, with its pressure corrected to DFT's, to 45% of their starting temperature, and then to 300 K in a few ps. VASP, in r²SCAN at one k-point, with collinear spin from a ferromagnetic start, then relaxed each glass's atoms and volume at 0 K. So fast a quench leaves more disorder than a real glass has, and the composition may really crystallise or unmix.", "cell": "Number 2 of 4. One cell's values scatter about the glass's.", "atoms_in_the_cell": {"B": 18, "Co": 70, "Fe": 12}, "structure": {"method": "A learned potential's quench, relaxed in r²SCAN by VASP.", "cubic_cell_side_angstrom": 10.005, "positions_angstrom": {"B": [[4.42, 5.85, 7.07], [8.92, 1.93, 8.24], [8.91, 7.62, 6.19], [4.35, 2.38, 8.22], [9.99, 2.49, 4.63], [1.46, 5.15, 4.98], [6.33, 4.74, 0.76], [9.55, 3.59, 7.63], [8.56, 4.77, 3.31], [1.1, 5.21, 1.88], [7.09, 5.18, 6.41], [0.01, 8.12, 2.43], [7.26, 9.64, 4.5], [4.56, 5.46, 3.79], [3.69, 6.67, 0.8], [6.21, 2.31, 5.8], [1.94, 8.1, 6.11], [1.49, 1.89, 0.77]], "Co": [[5.61, 6.16, 5.32], [8.39, 9.82, 2.38], [0.09, 6.27, 3.33], [5.57, 9.85, 2.44], [8.1, 6.88, 9.5], [5.63, 3.08, 9.86], [8.17, 2.98, 9.78], [2.66, 6.62, 7.47], [1.18, 8.66, 4.12], [0.18, 3.55, 1.08], [8.32, 5.07, 1.26], [3.89, 8.83, 1.05], [7.99, 0.55, 6.6], [6.76, 1.51, 3.89], [6.81, 8.95, 0.59], [4.52, 8.01, 6.72], [9.62, 4.96, 9.22], [6.24, 6.67, 7.74], [8.66, 5.93, 7.26], [9.53, 4.3, 5.62], [9.57, 1.2, 0.6], [6.15, 9.17, 8.09], [3.16, 9.19, 3.25], [4.82, 2.37, 2.08], [6.72, 7.92, 3.37], [6.2, 1.73, 7.85], [1.22, 9.54, 1.59], [9.36, 8.84, 0.27], [0.58, 3.95, 3.48], [8.07, 6.14, 4.83], [7.74, 3.29, 7.07], [5.16, 3.58, 4.22], [8.9, 8.31, 4.28], [0.89, 2.74, 8.92], [1.71, 3.25, 5.81], [3.08, 1.02, 1.89], [4.48, 7.12, 2.71], [6.5, 5.62, 2.98], [4.17, 0.31, 7.82], [0.2, 6.6, 0.76], [6.78, 3.5, 2.24], [7.75, 0.57, 9.2], [5.72, 0.32, 5.9], [9.23, 0.62, 4.47], [3.48, 4.81, 5.54], [0.23, 0.21, 8.46], [4.4, 7.81, 9.06], [9.95, 1.87, 6.54], [6.98, 8.15, 5.94], [2.93, 2.86, 3.9], [0.22, 9.25, 6.29], [0.37, 7.33, 8.26], [2.41, 0.5, 9.63], [7.0, 1.39, 1.26], [4.06, 2.26, 6.15], [4.35, 1.08, 4.08], [8.24, 7.34, 1.88], [3.19, 9.65, 5.69], [3.27, 2.76, 9.88], [2.25, 9.01, 7.81], [3.08, 7.07, 4.85], [3.1, 3.98, 7.83], [2.18, 1.46, 7.37], [2.09, 7.27, 2.15], [0.9, 1.58, 2.75], [4.46, 4.81, 1.63], [7.07, 4.86, 8.9], [0.6, 6.75, 5.75], [4.98, 8.65, 4.52], [2.38, 3.49, 1.8]], "Fe": [[2.03, 7.9, 9.83], [1.65, 1.05, 4.89], [5.97, 6.81, 0.79], [4.6, 5.32, 9.23], [8.74, 2.47, 2.71], [2.62, 5.3, 3.24], [5.46, 4.06, 7.03], [1.07, 4.99, 7.36], [7.39, 3.74, 4.75], [2.11, 5.26, 9.92], [4.99, 0.7, 0.02], [8.36, 8.57, 7.97]]}}, "density": {"method": "The volume that VASP's r²SCAN gave after the learned potential's quench.", "known_error": "Against 31 measured amorphous metals it was 3% high on average, and its root-mean-square error in a change was 9%.", "g_per_cm3": 8.27}}